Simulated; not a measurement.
{"formula": "Zr2Rh2Ge", "space_group": "C2/c", "property": "plasma frequency and Fermi velocity", "method": {"name": "r²SCAN", "program": "The DFT code and BoltzTraP2 26.3.1", "known_error": "In our tests on 28 metals, its plasma frequencies missed the measured ones by 13% in the median and were mostly too high, most of all in the magnets Fe and FeSn, at 1.7 and 2.6 times the measured."}, "notes": ["BoltzTraP2 interpolated the bands from 2414 irreducible k-points. The sums over the Fermi surface are at 300 K, without spin–orbit coupling. The plasma frequency is Drude's, unscreened. All electrons are taken to have one mean free path λ, which isn't calculated. Correlations that make electrons heavier are left out."], "structure": {"cell": {"a": 9.364, "b": 5.718, "c": 6.794, "beta": 107.37}, "sites": [["Zr", "8f", 0.1614, 0.1138, 0.1598], ["Rh", "8f", 0.1216, 0.3829, 0.471], ["Ge", "4e", 0, 0.7273, 0.25]], "relaxed_in": "r²SCAN", "starting_structure": "a calculated one from the Alexandria database"}, "values": {"plasma_frequency_eV": 2.53, "rms_fermi_velocity_1e5_m_per_s": 2.72, "resistivity_times_mean_free_path_1e-16_ohm_m2": 22.7, "lowest_plasma_frequency_eV": 2.16, "highest_plasma_frequency_eV": 3.1, "resistivity_times_mean_free_path_along_best_axis_1e-16_ohm_m2": 15.8, "resistivity_times_mean_free_path_along_worst_axis_1e-16_ohm_m2": 30.4}, "ground_state": {"method": "r²SCAN", "program": "dft", "energy_above_hull_meV_per_atom": 80, "magnetic_order": "none"}, "notes_on_the_results": {"notes": ["The plasma frequency is 3.10 eV at 5° from c, 2.21 along b and 2.16 at 5° from the normal to the bc plane, with a root mean square of 2.53. On their own k-mesh, these sums have 0.57 states per eV and atom at the Fermi level.", "The resistivity times λ is 15.8 × 10⁻¹⁶ Ω m² at 7° from c, 27.8 along b and 30.4 at 7° from the normal to the bc plane, with a harmonic mean of 22.7."]}, "run_times": {"this_property": ["r²SCAN single point with band energies, 8 runs (10 atoms, 245 k-points): from 15 s (bands at 320 k-points) to 54 s (bands at 1,207 k-points) on 16 vCPUs, summing to 3.1 min.", "BoltzTraP2, band interpolation and Boltzmann transport, 4 runs (10 atoms, 7 bands): from 3 s (111 irreducible k-points) to 29 s (2,414 irreducible k-points) on 4 vCPUs (AMD EPYC), summing to 41 s.", "Together these used 52 vCPU-minutes."]}}